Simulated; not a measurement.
{"formula": "KSn2MoF8", "space_group": "P-1", "property": "orbital make-up of the electronic states", "method": {"name": "r²SCAN+U (U = 2.7 eV on Mo), with Löwdin's projections of the states", "program": "our DFT code", "known_error": "In our tests on eleven compounds of Cr to Ni, VASP's U, which acts on other orbitals than our DFT code's, gave the d states 1 to 9 points more of the valence edge, in one made the lowest empty state another band's, and moved the d states' centre up by up to 0.4 eV and the anion's p down by up to 0.6 in the five where those were compared, while another choice of orbitals often changes a share by 10 to 60% of itself."}, "notes": ["Our DFT code projects the states on free atoms' orbitals, made orthogonal by Löwdin's method, and our own script averages over energy, so counts and shares are approximate.", "A shell's centre is the mean energy of the middle 80% of its filled states, over all its element's atoms, and its marks are the means around their 10% and 90% points. Its count includes its share of the bonds, so a formally empty shell has one too.", "What a shell has below the lowest energy that is counted, as in the 2s bands of N, O and F, is left out, so its count can be short.", "Energies are from the valence-band top, and states are counted down to −12 eV, or −17 for K 3p and Sn 5s. A shell may have gaps between its marks, so its centre is a mean and needn't be a level. Weight in a distant band can pull a mark far out, and the centre too.", "The U lowers the filled states of the shell that it acts on and raises the empty ones, so these figures depend on its size.", "The shares of the highest filled and the lowest empty state are means over any states that are degenerate with them. Those within 0.3 eV can differ, since a flatter band nearby can outweigh that state.", "The rest of the states lies in shells that aren't named, such as most elements' outer s, or in no orbital, as between the atoms. Most metals' empty p shells aren't projected on, so their neighbours' counts and shares take in part of that weight.", "These states are calculated without spin–orbit coupling, which would split Sn 5p.", "The remaining notes are on the crystal's structure and ground state.", "The gap in r²SCAN+U may be too narrow, but a U on Mo or W can also open a gap in a crystal that is really a metal.", "r²SCAN+U can choose the wrong magnetic order, or give one to a crystal that really has none."], "caution": "The crystal's structure or ground state is in some doubt; see the notes after the results.", "structure": {"cell": {"a": 4.985, "b": 5.5, "c": 7.27, "alpha": 93.82, "beta": 86.62, "gamma": 86.28}, "sites": [["K", "1a", 0, 0, 0], ["Sn", "2i", 0.5, 0.5283, 0.736], ["Mo", "1b", 0, 0, 0.5], ["F", "2i", 0.1533, 0.7521, 0.2821], ["F", "2i", 0.311, 0.9356, 0.6684], ["F", "2i", 0.159, 0.2781, 0.3583], ["F", "2i", 0.4039, 0.2934, 0.0209]], "relaxed_in": "r²SCAN+U (U = 2.7 eV on Mo)", "starting_structure": "a calculated one from the Alexandria database"}, "values": {"filled_shells": {"K 3p": {"electrons_per_atom": 6.0, "centre_eV": -12.23, "lower_mark_eV": -12.3, "upper_mark_eV": -12.1}, "Sn 5s": {"electrons_per_atom": 1.7, "centre_eV": -3.78, "lower_mark_eV": -7.9, "upper_mark_eV": -0.5}, "Sn 5p": {"electrons_per_atom": 0.9, "centre_eV": -4.05, "lower_mark_eV": -6.1, "upper_mark_eV": -0.8}, "Mo 4d": {"electrons_per_atom": 3.8, "centre_eV": -2.65, "lower_mark_eV": -6.1, "upper_mark_eV": -0.3}, "F 2p": {"electrons_per_atom": 5.6, "centre_eV": -4.49, "lower_mark_eV": -6.2, "upper_mark_eV": -3.1}}, "shares_within_0.3_eV_of_the_valence_band_top_percent": {"Mo 4d": 38, "F 2p": 33, "Sn 5s": 21, "Sn 5p": 6, "the rest": 2}, "shares_within_0.3_eV_of_the_conduction_band_bottom_percent": {"Sn 5p": 70, "F 2p": 11, "Mo 4d": 3, "Sn 5s": 2, "the rest": 15}, "shares_of_the_highest_filled_state_percent": {"F 2p": 31, "Mo 4d": 31, "Sn 5s": 27, "Sn 5p": 9, "the rest": 2}, "shares_of_the_lowest_empty_state_percent": {"Sn 5p": 67, "F 2p": 9, "Mo 4d": 5, "Sn 5s": 1, "the rest": 19}, "other_spins_edge_below_the_valence_band_top_eV": 0.18, "other_spins_edge_above_the_conduction_band_bottom_eV": 0.05, "top_and_bottom_have_opposite_spins": true}, "ground_state": {"method": "r²SCAN+U", "program": "our DFT code", "energy_above_hull_meV_per_atom": 30, "magnetic_order": "ferromagnetic", "kind_of_order_is_decided_in_this_method": false}, "notes_on_the_results": {"notes": ["The highest energy at which K 3p holds most of the states is −12.10 eV, and the next band begins 3.85 eV above that.", "The remaining notes are on the crystal's structure and ground state.", "The crystal's relaxation moved far from the starting structure.", "The magnetic order is undecided, since the lowest states are too close to rank with confidence.", "The gap depends on the order: in r²SCAN+U and on the same k-points, another state, with opposed spins and no net moment, has a gap that is 0.10 eV wider."]}, "run_times": {"this_property": ["Our DFT code, r²SCAN+U single point with density of states (12 atoms, 100 k-points, 880-point k-mesh for the density of states, spin-polarised): 2.0 min on 16 vCPUs (Intel Xeon)."]}}